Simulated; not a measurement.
{"formula": "Mg2AuInSe4", "space_group": "I-42m", "property": "spin–orbit splittings at the band edges", "method": {"name": "r²SCAN with spin–orbit coupling", "program": "dft", "known_error": "In our tests on 11 semiconductors with no atom heavier than tellurium, r²SCAN's split-off energies were typically 5% under the measured ones (in Carrier and Wei, arXiv:cond-mat/0403409), while its gaps are usually too narrow, and its spin splittings have had only one test against measurement (Sakano et al., arXiv:1205.3005)."}, "notes": ["The bands, and so the gap, were made self-consistent with spin–orbit coupling, with no atom moved.", "Coordinates of k are in the reciprocal axes of the conventional cell."], "caution": "The crystal's structure or ground state is in some doubt; see the notes after the results.", "values": {"r²SCAN_gap_without_the_coupling_eV": 1.12, "r²SCAN_gap_with_the_coupling_eV": 1.06, "valence_top_at": "near k = (0.02, 0.01, 0.01)", "conduction_bottom_at": "Γ", "valence_spin_splitting_meV": 8, "conduction_spin_splitting_meV": 0, "conduction_spin_splitting_coefficient_α_eV_Å": 0.28}, "structure": {"cell": {"a": 6.027, "c": 11.69}, "sites": [["Mg", "4d", 0, 0.5, 0.25], ["Au", "2a", 0, 0, 0], ["In", "2b", 0, 0, 0.5], ["Se", "8i", 0.2478, 0.2478, 0.3719]], "relaxed_in": "r²SCAN+rVV10", "starting_structure": "a calculated one from the Alexandria database"}, "ground_state": {"method": "r²SCAN+rVV10", "program": "dft", "energy_above_hull_meV_per_atom": 84, "magnetic_order": "none"}, "notes_on_the_results": {"notes": ["Without the coupling, the valence edge at Γ has three levels within 97 meV. With it, the second pair of levels there lies under 1 meV lower than the first, and the third 119 meV lower. The closest fit to one threefold level has a split-off energy of 1.7 meV. That doesn't count as a value, since the fit misses one of the levels by 15 meV.", "Without the coupling, the conduction edge isn't a threefold level that lies clear of the other bands, so it gets no split-off energy.", "Spins at the valence edge: the band's two branches lie 8.0 meV apart. The edge lies 0.025 Å⁻¹ from Γ, where time reversal makes them meet, and 7.5 meV higher than the band there. At Γ the level is fourfold, or nearly, so no one linear coefficient describes it. In the directions that were tried, a step of 0.004 Å⁻¹ parts the two levels nearest the gap as an α of up to 0.41 eV Å would, which doesn't count.", "Spins at the conduction edge: the band's two branches lie within 1 meV of each other. Near Γ they part by 2αk, with a linear coefficient α of 0.28 eV Å across [0 0 1] and next to nothing along it. The spins turn the opposite way to k as k goes round the point, in Dresselhaus's pattern. Their component along any one axis makes up at most 50% of their squared length, with each direction of k weighted by its splitting squared. Rashba's pattern makes up 0% of the spins' squared length, with the same weights.", "The remaining notes are on the crystal's structure and ground state.", "At its size, the gap in r²SCAN+rVV10 is typically 20 to 40% too narrow, by our tests, and can be under half the real one."]}, "run_times": {"this_property": ["r²SCAN single point, 2 runs (8 atoms): 9 s (75 k-points) and 15 s (200 k-points) on 4 vCPUs (AMD EPYC).", "r²SCAN single point with band energies, 2 runs (8 atoms, 75 k-points): 10 s (bands at 3 k-points) and 18 s (bands at 49 k-points) on 4 vCPUs (AMD EPYC).", "r²SCAN+SOC single point with band energies (8 atoms, 75 k-points, with a search for the band edges over many further k-points): 29 s on 16 vCPUs (AMD EPYC).", "Together these used 11 vCPU-minutes."]}}